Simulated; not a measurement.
{"material": "amorphous Hf₂Pr₂O₇ on GaN", "family": "amorphous insulators on GaN and silicon carbide", "design": {"channel": "GaN", "host": "Pr", "guest": "Hf", "share": 0.5, "nitrogen": 0}, "what": "one cell of amorphous Hf₂Pr₂O₇", "formula": "Hf18Pr18O63", "method": "Quenched from the melt with the learned potential PET-MAD, which also gave the vibrations, and relaxed with its cell in r²SCAN (our DFT code). The gap with vibrations is from one snapshot, so its difference from the gap at rest is noisy. A gap is at Γ. It passes over one filled level for every 20 anions, and up to as many empty ones that are spread over fewer than ten atoms. The optical permittivity is from r²SCAN in VASP.", "check_against_measurements": {"summary": "Barriers for holes were compared with 18 photoemission values from three groups, mostly of simple oxides on GaN. A change of insulator within one group's values was 0.63 eV off, against 1.03 eV for predicting no change, but among the metal oxides alone it was hardly better than predicting no change. Barriers for electrons failed the same check (1.6 eV off, no better than no change), and oxynitrides, the interface's own dipole and the other properties are unchecked.", "properties": {"barrier for holes": {"bar": "missed, with an error in a change of 0.63 eV, where 0.5 was allowed and predicting no change gives 1.03", "least_change_taken_as_resolved": "0.65 eV"}}, "failed": {"barrier for electrons": "an error in a change of 1.63 eV, against a bar of 0.50 and 1.60 for predicting no change"}}, "known_limit": "Against 12 measured cases on GaN and SiC, ten of this method's conduction edges were within about 0.8 eV, as often high as low. MgO's was about 3 eV too low, and that of an oxide of Al and Ti 1.5 eV too high. So a change in the barrier for electrons between insulators was no better than predicting none. Where our DFT code holds a lanthanide's 4f shell in the core, it uses pslibrary's PAW files with an added f projector. That projector was set by agreement with VASP, so a repeat in VASP isn't wholly independent.", "caveats": ["The learned potential treated Pr as La. DFT has Pr with its 4f shell in the core, so the edges leave out any 4f levels.", "By our own rule, a cell is partly crystallised if its cations' strongest Bragg peak is over half a perfect crystal's. Glassy ones have 0.15 to 0.4 of it, and some lie between.", "The hybrid's gaps of these glasses can miss those of real films by about 2 eV either way. Silica's is 9.9 eV against a measured 8.9 (Afanas'ev and Stesmans, 2000), and MgO's barriers on GaN are 2.3 eV for holes and 0.1 for electrons, against a measured 1.2 and 2.8 (Supardan and colleagues, 2019)."], "quench_ps": 14.7, "partly_crystallised": false, "density_g_cm3": 7.71, "optical_permittivity_zz": 4.089, "gap_ev": {"r2scan": 4.236, "hse06": 5.255, "dielectric_dependent_pbe0": 5.952, "dielectric_dependent_pbe0_with_vibrations": 5.741}, "cations": {"Hf": {"anions_around": 6.0, "median_bond_angstrom": 2.09}, "Pr": {"anions_around": 6.944, "median_bond_angstrom": 2.448}}, "largest_force_left_ev_angstrom": 0.029, "structure_from_learned_potential": {"lattice_angstrom": [[11.37, 0.0, 0.0], [0.0, 11.37, 0.0], [0.0, 0.0, 11.37]], "sites_fractional": [["Hf", 0.8604, 0.3615, 0.662], ["O", 0.3483, 0.7494, 0.934], ["O", 0.677, 0.0588, 0.0067], ["Pr", 0.0991, 0.1947, 0.0056], ["Hf", 0.9511, 0.9416, 0.4462], ["Pr", 0.4812, 0.1231, 0.113], ["Pr", 0.0025, 0.6521, 0.6665], ["Hf", 0.1703, 0.3488, 0.6799], ["O", 0.8365, 0.5905, 0.5258], ["O", 0.9021, 0.5887, 0.9873], ["O", 0.1053, 0.32, 0.8445], ["Pr", 0.8746, 0.412, 0.1493], ["O", 0.1373, 0.6333, 0.9631], ["O", 0.3885, 0.8383, 0.4021], ["O", 0.3962, 0.6228, 0.6899], ["Pr", 0.5396, 0.4351, 0.1204], ["Pr", 0.3294, 0.549, 0.8713], ["O", 0.3496, 0.3903, 0.7263], ["Hf", 0.2371, 0.7368, 0.4527], ["Pr", 0.7104, 0.5866, 0.8477], ["O", 0.6762, 0.4102, 0.3219], ["O", 0.5006, 0.2856, 0.9762], ["O", 0.7154, 0.4267, 0.009], ["O", 0.5939, 0.856, 0.2934], ["Pr", 0.0011, 0.6319, 0.3408], ["Hf", 0.6853, 0.482, 0.4903], ["O", 0.6513, 0.21, 0.1857], ["O", 0.2571, 0.8355, 0.5989], ["Pr", 0.7177, 0.2449, 0.9196], ["Hf", 0.7371, 0.737, 0.2409], ["Hf", 0.0403, 0.4948, 0.91], ["O", 0.1449, 0.5209, 0.7535], ["O", 0.959, 0.7683, 0.832], ["O", 0.3878, 0.754, 0.1741], ["Hf", 0.2225, 0.7036, 0.11], ["Hf", 0.5092, 0.9741, 0.4089], ["O", 0.258, 0.3849, 0.5093], ["Hf", 0.5018, 0.7429, 0.0269], ["O", 0.5211, 0.4113, 0.5141], ["O", 0.386, 0.6165, 0.4391], ["Hf", 0.2225, 0.0177, 0.6054], ["O", 0.8956, 0.2084, 0.0235], ["O", 0.0291, 0.4287, 0.3074], ["O", 0.2057, 0.107, 0.4416], ["O", 0.2151, 0.8865, 0.0728], ["Pr", 0.4624, 0.8083, 0.6575], ["Pr", 0.8459, 0.0433, 0.1366], ["O", 0.3191, 0.5359, 0.0879], ["O", 0.7021, 0.4461, 0.6763], ["O", 0.4047, 0.0597, 0.2918], ["O", 0.1881, 0.9705, 0.7921], ["O", 0.8309, 0.5944, 0.2381], ["Pr", 0.7035, 0.0919, 0.6164], ["O", 0.7845, 0.3242, 0.5004], ["O", 0.967, 0.953, 0.9919], ["Pr", 0.1981, 0.994, 0.2596], ["Hf", 0.3836, 0.4932, 0.5721], ["O", 0.6536, 0.6969, 0.6705], ["O", 0.5244, 0.5793, 0.9481], ["O", 0.1566, 0.203, 0.204], ["O", 0.4042, 0.3207, 0.245], ["O", 0.2406, 0.1832, 0.6751], ["O", 0.8378, 0.8112, 0.3702], ["O", 0.1272, 0.621, 0.5164], ["O", 0.308, 0.1067, 0.9728], ["O", 0.7496, 0.96, 0.7672], ["Pr", 0.959, 0.9611, 0.7801], ["O", 0.4438, 0.9524, 0.7991], ["Hf", 0.3029, 0.9328, 0.9243], ["Hf", 0.9506, 0.7644, 0.0132], ["O", 0.8048, 0.8188, 0.105], ["Hf", 0.7156, 0.2393, 0.3447], ["O", 0.5904, 0.1384, 0.4311], ["Hf", 0.4816, 0.7112, 0.3161], ["O", 0.068, 0.4013, 0.0583], ["O", 0.0446, 0.0109, 0.5848], ["O", 0.6382, 0.6525, 0.4117], ["Pr", 0.0263, 0.2312, 0.3948], ["O", 0.5877, 0.6534, 0.1716], ["O", 0.9976, 0.0228, 0.2922], ["Pr", 0.2199, 0.4181, 0.2213], ["O", 0.6327, 0.7862, 0.9124], ["O", 0.1071, 0.8438, 0.397], ["O", 0.5919, 0.1346, 0.7883], ["O", 0.8342, 0.2124, 0.7392], ["O", 0.8933, 0.831, 0.5915], ["O", 0.4774, 0.928, 0.0201], ["O", 0.4068, 0.0274, 0.5504], ["Hf", 0.6122, 0.9605, 0.8794], ["O", 0.0479, 0.7369, 0.1539], ["O", 0.9108, 0.4883, 0.7788], ["Hf", 0.7412, 0.7559, 0.5357], ["O", 0.8365, 0.0791, 0.4561], ["O", 0.021, 0.3398, 0.5859], ["Pr", 0.3812, 0.2276, 0.4274], ["O", 0.6234, 0.8975, 0.5335], ["O", 0.8708, 0.2341, 0.2666], ["Pr", 0.406, 0.2007, 0.809], ["O", 0.2071, 0.6418, 0.2818]]}, "structure_after_r2scan": {"lattice_angstrom": [[11.371, 0.281, -0.006], [0.281, 11.122, 0.065], [-0.006, 0.065, 11.515]], "sites_fractional": [["Hf", 0.8638, 0.3571, 0.6611], ["O", 0.3454, 0.7615, 0.9436], ["O", 0.6728, 0.0712, 0.0106], ["Pr", 0.0875, 0.1709, 0.9815], ["Hf", 0.9549, 0.9373, 0.4447], ["Pr", 0.4851, 0.1244, 0.1191], ["Pr", 0.9884, 0.6427, 0.6578], ["Hf", 0.1732, 0.3596, 0.6793], ["O", 0.8345, 0.5804, 0.5329], ["O", 0.8953, 0.5916, 0.9878], ["O", 0.1053, 0.3225, 0.8382], ["Pr", 0.8726, 0.4072, 0.144], ["O", 0.1286, 0.6417, 0.9643], ["O", 0.4094, 0.8358, 0.4272], ["O", 0.3681, 0.6576, 0.6525], ["Pr", 0.5237, 0.4464, 0.1041], ["Pr", 0.3214, 0.5797, 0.8546], ["O", 0.355, 0.4077, 0.7293], ["Hf", 0.252, 0.7491, 0.494], ["Pr", 0.7137, 0.5935, 0.8544], ["O", 0.6639, 0.3857, 0.3213], ["O", 0.5129, 0.2841, 0.981], ["O", 0.712, 0.4285, 0.008], ["O", 0.5967, 0.8464, 0.2949], ["Pr", 0.0236, 0.6234, 0.3345], ["Hf", 0.686, 0.4691, 0.4819], ["O", 0.647, 0.0859, 0.2587], ["O", 0.2524, 0.867, 0.6216], ["Pr", 0.7196, 0.2487, 0.9091], ["Hf", 0.7443, 0.7324, 0.242], ["Hf", 0.0359, 0.4981, 0.9066], ["O", 0.1412, 0.5301, 0.7556], ["O", 0.9611, 0.7565, 0.8267], ["O", 0.3838, 0.7402, 0.1809], ["Hf", 0.2225, 0.697, 0.1079], ["Hf", 0.5302, 0.9856, 0.3933], ["O", 0.2648, 0.3886, 0.5168], ["Hf", 0.5036, 0.7468, 0.0327], ["O", 0.5224, 0.4106, 0.5119], ["O", 0.3727, 0.6105, 0.4228], ["Hf", 0.2239, 0.0474, 0.5859], ["O", 0.8866, 0.2067, 0.0191], ["O", 0.0345, 0.4123, 0.2997], ["O", 0.202, 0.1372, 0.4339], ["O", 0.2164, 0.8972, 0.0806], ["Pr", 0.4689, 0.8417, 0.6499], ["Pr", 0.844, 0.0395, 0.1388], ["O", 0.3195, 0.5199, 0.0552], ["O", 0.7007, 0.4345, 0.6694], ["O", 0.4002, 0.0587, 0.2942], ["O", 0.1605, 0.0007, 0.8385], ["O", 0.8398, 0.5835, 0.2512], ["Pr", 0.707, 0.089, 0.6247], ["O", 0.802, 0.3151, 0.4953], ["O", 0.9594, 0.9504, 0.9825], ["Pr", 0.2001, 0.9969, 0.2576], ["Hf", 0.3841, 0.4988, 0.5676], ["O", 0.6529, 0.7075, 0.6747], ["O", 0.5205, 0.5884, 0.9378], ["O", 0.1464, 0.1831, 0.1764], ["O", 0.4088, 0.3111, 0.229], ["O", 0.2469, 0.1896, 0.6834], ["O", 0.8448, 0.8044, 0.3722], ["O", 0.1306, 0.6314, 0.5187], ["O", 0.3162, 0.1226, 0.9798], ["O", 0.7495, 0.9557, 0.7785], ["Pr", 0.9626, 0.9539, 0.773], ["O", 0.4422, 0.9634, 0.8096], ["Hf", 0.2995, 0.9471, 0.9341], ["Hf", 0.9569, 0.7658, 0.0105], ["O", 0.8113, 0.8176, 0.1112], ["Hf", 0.7191, 0.2124, 0.3578], ["O", 0.5825, 0.1524, 0.4644], ["Hf", 0.4827, 0.707, 0.3225], ["O", 0.0574, 0.3945, 0.0465], ["O", 0.0436, 0.0221, 0.5757], ["O", 0.6374, 0.6443, 0.4183], ["Pr", 0.0114, 0.234, 0.3956], ["O", 0.5946, 0.6505, 0.1709], ["O", 0.9956, 0.0208, 0.2972], ["Pr", 0.2121, 0.3911, 0.1846], ["O", 0.6403, 0.787, 0.9266], ["O", 0.1288, 0.8462, 0.4036], ["O", 0.5908, 0.1389, 0.7854], ["O", 0.8452, 0.2019, 0.7371], ["O", 0.891, 0.8317, 0.592], ["O", 0.4809, 0.931, 0.0301], ["O", 0.4026, 0.0375, 0.5415], ["Hf", 0.6144, 0.9654, 0.8878], ["O", 0.0515, 0.7484, 0.1565], ["O", 0.9039, 0.4841, 0.781], ["Hf", 0.741, 0.751, 0.5357], ["O", 0.8305, 0.0781, 0.4537], ["O", 0.0261, 0.3512, 0.5847], ["Pr", 0.3899, 0.2391, 0.4219], ["O", 0.6311, 0.9067, 0.5314], ["O", 0.8559, 0.2266, 0.2537], ["Pr", 0.4068, 0.2129, 0.819], ["O", 0.2013, 0.5926, 0.2467]]}, "run_times": ["r²SCAN and HSE06 on the channel's crystal in our DFT code (4 atoms): 11 s on 16 vCPUs (Intel Xeon).", "melt, quench and vibrations of the glass with PET-MAD, 6 runs (99 atoms): 1,685 to 2,152 s each on 4 vCPUs (AMD EPYC).", "r²SCAN relaxation of the glass in our DFT code, 6 runs (99 atoms): 180 to 931 s each on 16 vCPUs (AMD EPYC, Intel Xeon).", "levels of the glass in our DFT code, once with HSE06 and twice with dielectric-dependent PBE0, 6 runs (99 atoms): 366 to 1,686 s each on 16 vCPUs (AMD EPYC, Intel Xeon).", "melt and quench of the insulator on the channel with PET-MAD, 10 runs (276 atoms): 1,252 to 3,711 s each on 16 vCPUs (AMD EPYC).", "r²SCAN relaxation of the stack in our DFT code, 10 runs (366 atoms): 561 to 1,647 s each on 16 vCPUs (AMD EPYC, Intel Xeon)."]}